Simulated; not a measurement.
{"material": "amorphous SiO₂/largely crystalline HfO₂ with an oxide layer of 75% Nb and 25% Ga", "family": "dipole layers between amorphous silica and largely crystalline hafnia", "design": {"dopant": "Ga", "codopant": "Nb", "share": 75}, "added_cations_1e14_per_cm2": {"Ga": 1.81, "Nb": 5.44}, "method": "Learned potentials made this structure. NEP89 quenched the two films, and PET-MAD relaxed them, and then, with every mass set to 25 u, melted the middle of the stack at 5000 K, held it at 3200 K for 4.5 ps, cooled it to 1400 K in 9 ps and then to 100 K, and relaxed it. r²SCAN at 500 eV (PAW, Γ point, dipole correction) then relaxed it for up to 12 steps, towards 0.12 eV/Å. Atoms tagged 0 stayed where the potentials put them, and those tagged 2 moved as one body. The undoped stacks' and crystalline oxides' values were calculated beforehand in the DFT code, with the same PAW files. A threshold shift is the vacuum step of a blank, which is the same stack with a layer of HfO₂, less this stack's.", "check_against_measurements": "This method missed its check: for six elements, differences between mean shifts were 0.32 V off, where 0.25 was allowed and predicting no change gives 0.44. That supports a large change's direction, and not its size. The other quantities are unchecked. No measured shift was compared for Ga. No measured shift was compared for Nb.", "limits": "There is no silicon channel, gate metal or fixed charge, and the layer was put at the interface by hand. The potentials have no explicit long-range electrostatics. PET-MAD's energies favour large dipoles more than r²SCAN's do, so it probably exaggerates differences between layers. The slab's free faces can set its gap. The melt's height is fixed by an assumed volume for each oxide, which the added thickness mostly repeats.", "note": "This is one small glass. Its step scatters from glass to glass by 0.6 to 1.2 V, depending on the layer, so only the mean of many is a prediction. A state's shares are as the DFT code divides it among the atoms, and another division would give other shares.", "zero_of_the_shifts": "The blank only adds HfO₂ to HfO₂, which should shift nothing, yet its vacuum step lies 0.26 ± 0.05 V from that of the stack with no layer, for an unknown cause. So the zero of these shifts is unsure by about that much, and those from the blank were mostly more negative than the measured ones. This layer's mean shift is negative from the blank and positive from the stack with no layer, so the calculation doesn't show which way it moves a threshold.", "threshold_shift_of_all_cells_V": {"mean": -0.053, "standard_error": 0.064, "cells": 125, "mean_from_the_stack_with_no_layer": 0.201}, "r2SCAN": {"vacuum_step_hafnia_less_silica_eV": -0.987, "slab_gap_eV": 3.414, "highest_filled_state_shares": {"O": 0.94, "Si": 0.0, "Hf": 0.06, "Nb": 0.0, "Ga": 0.0}, "lowest_empty_state_shares": {"O": 0.32, "Si": 0.01, "Hf": 0.07, "Nb": 0.6, "Ga": 0.01}, "threshold_shift_V": -0.658, "largest_force_left_eV_per_angstrom": 0.054, "dopants": {"Ga": {"effective_coordination_number": 4.14, "oxygen_bond_angstrom": 1.872, "share_of_its_oxygens_on_Si": 0.22, "share_of_its_oxygens_on_Hf": 0.67}, "Nb": {"effective_coordination_number": 4.92, "oxygen_bond_angstrom": 1.928, "share_of_its_oxygens_on_Si": 0.36, "share_of_its_oxygens_on_Hf": 0.57}}, "Si_O_Si_bridges": 42, "oxygens_on_one_Si": 12, "O_O_bonds": 0}, "structure_from_the_learned_potentials": {"cell_angstrom": [10.5, 10.5, 30.0], "elements": "O O O O O O Si Si Si O O O Si O Si Si Si Si O O O O O Si O O O Si O O Si O O O Si O O O Si O O Si O O O O O Si Si O Si O O O O O Si O O Si O Si O Si Si Si O O Si O O O O Hf Hf O Hf Hf O O Hf O O O Hf O O O O O O O Hf O Hf O O O O O Hf Hf O O O Hf Hf Hf O Hf O Hf O O O Hf O Hf O O O O O Hf O O O O O Hf O O Hf O Hf O O O Hf O O Hf Hf O Nb O O O O O O Nb Ga O O O Nb O O Nb Ga O O O O O O Nb Nb O", "tags": "11001100000011010001100001110101101101101100000100001011100001010101011112222112122221212122212121222122211211112112121221211112221211111111221211111111111111111111111111", "positions_angstrom": [[2.483, 6.788, 12.935], [2.289, 9.264, 12.203], [2.245, 6.961, 6.211], [9.739, 0.756, 5.424], [1.286, 0.768, 10.892], [2.523, 4.213, 13.187], [4.377, 3.445, 6.992], [8.325, 4.834, 6.772], [2.793, 5.748, 7.139], [3.972, 4.904, 6.36], [1.731, 2.239, 9.062], [9.006, 8.667, 5.752], [3.326, 8.056, 12.37], [0.456, 9.09, 10.181], [6.05, 4.673, 9.0], [6.428, 0.796, 12.183], [5.438, 9.182, 6.828], [8.047, 7.608, 6.549], [8.058, 1.578, 7.195], [3.104, 2.391, 11.48], [3.899, 7.704, 10.881], [2.16, 9.079, 7.961], [0.265, 2.458, 7.001], [9.608, 6.411, 8.783], [4.755, 3.789, 8.552], [7.148, 3.91, 9.906], [5.899, 10.467, 10.886], [0.966, 9.841, 11.513], [3.973, 8.956, 6.153], [0.415, 5.297, 12.089], [6.451, 1.424, 7.073], [6.463, 2.432, 11.911], [8.652, 6.872, 17.156], [10.213, 9.863, 7.631], [9.38, 5.756, 11.902], [9.037, 2.428, 11.208], [1.187, 9.284, 5.554], [5.413, 5.876, 9.869], [3.484, 0.003, 17.203], [9.506, 5.06, 7.885], [9.25, 6.152, 10.344], [2.041, 5.405, 12.229], [5.422, 9.258, 8.472], [1.712, 4.614, 7.611], [3.032, 2.526, 6.878], [6.487, 8.022, 6.422], [5.645, 2.652, 6.36], [3.846, 6.352, 9.982], [9.346, 2.083, 6.335], [3.34, 6.514, 8.452], [2.411, 8.58, 6.426], [6.914, 4.845, 7.619], [4.48, 8.471, 13.42], [8.411, 7.38, 8.158], [8.846, 6.715, 13.092], [7.927, 0.381, 12.549], [2.538, 1.514, 10.243], [0.404, 7.352, 8.554], [8.251, 6.157, 5.835], [1.647, 2.975, 7.633], [6.047, 0.08, 6.269], [2.412, 2.609, 12.963], [5.942, 1.275, 8.606], [7.663, 3.295, 11.277], [10.173, 9.781, 6.01], [5.213, 0.084, 9.429], [8.738, 3.546, 5.851], [3.662, 0.514, 9.651], [0.667, 8.96, 8.575], [4.769, 3.264, 15.645], [10.347, 10.086, 19.036], [1.936, 10.212, 16.932], [3.616, 7.507, 15.993], [2.059, 4.418, 23.044], [9.056, 4.412, 23.05], [0.307, 0.277, 22.752], [0.313, 7.002, 24.145], [7.63, 6.666, 20.764], [7.332, 8.374, 19.472], [7.31, 5.527, 22.765], [7.798, 8.859, 17.224], [7.31, 0.278, 22.759], [5.562, 5.858, 24.576], [0.292, 2.998, 22.561], [3.809, 1.749, 24.145], [9.465, 7.183, 20.452], [2.057, 0.609, 24.562], [6.845, 9.04, 15.464], [5.556, 3.046, 24.529], [5.488, 4.466, 20.961], [2.068, 8.302, 24.508], [3.826, 8.251, 22.556], [0.304, 1.75, 24.144], [6.624, 1.556, 15.727], [3.817, 7.004, 24.144], [9.052, 10.055, 21.056], [9.063, 8.299, 24.522], [8.601, 1.896, 20.09], [2.063, 5.862, 24.568], [2.051, 3.048, 24.511], [5.563, 9.663, 23.04], [0.62, 6.185, 20.463], [9.059, 0.604, 24.57], [3.812, 0.278, 22.75], [5.567, 8.3, 24.52], [7.367, 0.219, 20.14], [5.305, 8.358, 19.223], [5.562, 4.413, 23.052], [5.501, 7.103, 20.773], [3.999, 0.919, 20.486], [5.98, 1.739, 20.438], [7.181, 3.462, 20.19], [5.554, 0.603, 24.567], [2.075, 0.327, 20.937], [0.246, 4.633, 19.095], [7.306, 1.75, 24.152], [4.009, 10.063, 18.688], [9.058, 9.663, 23.042], [8.137, 4.596, 12.224], [9.066, 5.856, 24.574], [3.817, 2.999, 22.563], [0.885, 1.882, 19.008], [3.814, 5.526, 22.76], [2.74, 6.288, 17.266], [7.168, 10.489, 18.181], [5.441, 9.838, 20.792], [6.34, 3.37, 18.082], [9.05, 3.047, 24.527], [7.305, 2.996, 22.567], [2.061, 9.668, 23.036], [6.073, 6.564, 14.542], [0.309, 5.524, 22.759], [3.866, 5.912, 20.64], [0.841, 2.205, 13.01], [0.073, 0.874, 20.566], [8.665, 4.666, 20.998], [3.209, 1.826, 14.112], [7.149, 5.511, 19.178], [8.194, 2.727, 15.988], [9.583, 9.573, 16.522], [0.307, 8.249, 22.559], [7.315, 7.004, 24.151], [6.902, 5.551, 17.227], [7.316, 8.248, 22.561], [0.159, 0.287, 17.384], [8.935, 2.295, 14.203], [0.929, 5.553, 16.249], [4.847, 5.288, 17.152], [1.07, 6.861, 18.438], [2.801, 5.363, 10.773], [3.796, 6.972, 18.873], [4.848, 1.39, 15.076], [7.56, 5.717, 13.912], [3.669, 2.499, 19.314], [8.775, 4.294, 17.318], [2.754, 4.326, 17.916], [10.161, 5.634, 17.533], [7.48, 4.554, 15.295], [4.416, 10.044, 15.921], [9.6, 1.39, 12.739], [1.832, 3.398, 19.285], [5.437, 0.624, 13.437], [2.27, 7.006, 21.024], [10.362, 10.112, 12.649], [2.183, 4.474, 20.818], [6.057, 7.598, 17.361], [3.764, 1.577, 16.942], [5.232, 8.112, 15.141], [4.507, 3.403, 17.516], [9.782, 1.807, 16.775]]}, "structure_after_r2SCAN": {"cell_angstrom": [10.5, 10.5, 30.0], "elements": "O O O O O O Si Si Si O O O Si O Si Si Si Si O O O O O Si O O O Si O O Si O O O Si O O O Si O O Si O O O O O Si Si O Si O O O O O Si O O Si O Si O Si Si Si O O Si O O O O Hf Hf O Hf Hf O O Hf O O O Hf O O O O O O O Hf O Hf O O O O O Hf Hf O O O Hf Hf Hf O Hf O Hf O O O Hf O Hf O O O O O Hf O O O O O Hf O O Hf O Hf O O O Hf O O Hf Hf O Nb O O O O O O Nb Ga O O O Nb O O Nb Ga O O O O O O Nb Nb O", "tags": "11001100000011010001100001110101101101101100000100001011100001010101011112222112122221212122212121222122211211112112121221211112221211111111221211111111111111111111111111", "positions_angstrom": [[2.479, 6.822, 12.865], [2.43, 9.322, 12.164], [2.245, 6.961, 6.211], [9.739, 0.756, 5.424], [1.292, 0.802, 10.916], [2.658, 4.233, 13.184], [4.377, 3.445, 6.992], [8.325, 4.834, 6.772], [2.793, 5.748, 7.139], [3.972, 4.904, 6.36], [1.731, 2.239, 9.062], [9.006, 8.667, 5.752], [3.395, 8.055, 12.329], [0.524, 9.108, 10.184], [6.05, 4.673, 9.0], [6.589, 0.734, 12.093], [5.438, 9.182, 6.828], [8.047, 7.608, 6.549], [8.058, 1.578, 7.195], [3.145, 2.441, 11.422], [3.931, 7.718, 10.828], [2.16, 9.079, 7.961], [0.265, 2.458, 7.001], [9.608, 6.411, 8.783], [4.755, 3.789, 8.552], [7.159, 3.918, 9.898], [5.959, 10.421, 10.836], [1.061, 9.84, 11.522], [3.973, 8.956, 6.153], [0.509, 5.214, 12.028], [6.451, 1.424, 7.073], [6.593, 2.373, 11.859], [8.761, 6.729, 16.974], [10.213, 9.863, 7.631], [9.487, 5.715, 11.888], [9.168, 2.479, 11.113], [1.187, 9.284, 5.554], [5.446, 5.896, 9.844], [3.613, -0.12, 17.063], [9.506, 5.06, 7.885], [9.311, 6.155, 10.348], [2.12, 5.392, 12.21], [5.422, 9.258, 8.472], [1.712, 4.614, 7.611], [3.032, 2.526, 6.878], [6.487, 8.022, 6.422], [5.645, 2.652, 6.36], [3.882, 6.356, 9.962], [9.346, 2.083, 6.335], [3.34, 6.514, 8.452], [2.411, 8.58, 6.426], [6.914, 4.845, 7.619], [4.595, 8.364, 13.352], [8.411, 7.38, 8.158], [9.007, 6.644, 13.114], [8.113, 0.325, 12.324], [2.555, 1.527, 10.236], [0.404, 7.352, 8.554], [8.251, 6.157, 5.835], [1.647, 2.975, 7.633], [6.047, 0.08, 6.269], [2.526, 2.627, 12.942], [5.942, 1.275, 8.606], [7.761, 3.277, 11.225], [10.173, 9.781, 6.01], [5.219, 0.078, 9.423], [8.738, 3.546, 5.851], [3.669, 0.506, 9.658], [0.667, 8.96, 8.575], [4.908, 3.146, 15.536], [10.503, 9.905, 18.867], [2.077, 10.054, 16.776], [3.744, 7.397, 15.903], [2.191, 4.227, 22.876], [9.188, 4.221, 22.882], [0.44, 0.085, 22.584], [0.445, 6.81, 23.977], [7.737, 6.481, 20.603], [7.43, 8.225, 19.31], [7.442, 5.336, 22.597], [7.948, 8.725, 17.092], [7.442, 0.087, 22.591], [5.694, 5.666, 24.408], [0.424, 2.807, 22.393], [3.941, 1.557, 23.977], [9.566, 7.018, 20.285], [2.19, 0.417, 24.394], [6.979, 8.943, 15.355], [5.688, 2.855, 24.362], [5.642, 4.302, 20.792], [2.2, 8.11, 24.34], [3.958, 8.059, 22.389], [0.436, 1.558, 23.976], [6.746, 1.423, 15.646], [3.949, 6.812, 23.976], [9.193, 9.877, 20.89], [9.195, 8.108, 24.354], [8.743, 1.727, 19.939], [2.195, 5.67, 24.4], [2.183, 2.857, 24.343], [5.695, 9.472, 22.872], [0.708, 5.996, 20.344], [9.191, 0.412, 24.402], [3.944, 0.087, 22.582], [5.699, 8.108, 24.352], [7.507, 0.042, 20.003], [5.402, 8.196, 19.086], [5.694, 4.221, 22.885], [5.608, 6.933, 20.615], [4.147, 0.773, 20.346], [6.123, 1.575, 20.285], [7.333, 3.277, 20.013], [5.686, 0.412, 24.4], [2.223, 0.157, 20.779], [0.361, 4.473, 18.951], [7.439, 1.558, 23.984], [4.161, 9.929, 18.53], [9.19, 9.471, 22.875], [8.217, 4.578, 12.183], [9.198, 5.665, 24.406], [3.949, 2.808, 22.396], [1.005, 1.714, 18.842], [3.946, 5.334, 22.592], [2.851, 6.153, 17.136], [7.403, 10.388, 18.032], [5.567, 9.672, 20.636], [6.482, 3.188, 17.927], [9.182, 2.855, 24.36], [7.437, 2.805, 22.399], [2.193, 9.476, 22.869], [6.21, 6.446, 14.485], [0.441, 5.333, 22.591], [3.984, 5.721, 20.473], [0.955, 2.244, 13.03], [0.219, 0.683, 20.396], [8.801, 4.497, 20.835], [3.371, 1.761, 13.987], [7.28, 5.357, 19.003], [8.321, 2.587, 15.915], [9.738, 9.38, 16.368], [0.439, 8.058, 22.391], [7.447, 6.812, 23.984], [7.014, 5.44, 17.064], [7.448, 8.056, 22.394], [0.298, 0.114, 17.214], [8.986, 2.24, 14.062], [1.064, 5.402, 16.1], [4.963, 5.148, 17.052], [1.169, 6.7, 18.301], [2.885, 5.342, 10.761], [3.883, 6.84, 18.745], [4.994, 1.276, 14.97], [7.697, 5.616, 13.868], [3.791, 2.342, 19.169], [8.93, 4.141, 17.206], [2.888, 4.206, 17.826], [10.292, 5.511, 17.379], [7.588, 4.411, 15.208], [4.558, 9.927, 15.794], [9.749, 1.39, 12.632], [1.927, 3.242, 19.127], [5.633, 0.505, 13.359], [2.38, 6.789, 20.886], [10.5, 10.098, 12.696], [2.297, 4.282, 20.673], [6.168, 7.479, 17.207], [3.872, 1.459, 16.809], [5.367, 8.006, 15.071], [4.636, 3.262, 17.412], [9.931, 1.633, 16.575]]}, "run_times": ["melt and quench of 2 cells with the learned potential PET-MAD, 64 runs (170 atoms): 2,083 to 6,668 s each on 4 vCPUs (AMD EPYC, Intel Xeon).", "r²SCAN relaxation, 128 runs (170 atoms): 102 to 1,479 s each on 16 vCPUs (AMD EPYC, Intel Xeon).", "HSE06 single point, 4 runs (170 atoms): 487 to 857 s each on 16 vCPUs (AMD EPYC, Intel Xeon)."]}